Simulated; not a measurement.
{"film": "amorphous In–Zn oxide (In:Zn = 5:1)", "defect": "two H in an oxygen vacancy", "method": "Plane-wave PAW DFT in VASP 6.6.1, with the potentials In_d, Ga_d_GW, Zn, O and H, at 450 eV, in a periodic amorphous cell of about 72 metal atoms, made self-consistent at the one k-point (¼, ¼, ¼). Each run begins with a rough one in PBEsol, which in a charged cell gives a BRMIX warning, as it starts from neutral atoms. Every run is a single point at a structure that r²SCAN relaxed in our DFT code, in a cell that a learned potential had quenched. A defect's structure is a minimum from a search about one site. It needn't be the lowest there, nor its charge the stable one. The cell has one defect for about 100 O, and a uniform background cancels any charge. Its O are matched to the perfect film's by the least movement, which also names any vacant site, and a distance from the defect is from the nearest of that site and its H. r²SCAN and LAK are meta-GGAs, and HSE06 is a screened hybrid. A quadrupole coupling, as NMR sees it, is C_Q = eQV_zz/h, where V_zz is the largest principal value in size of the electric field gradient at the nucleus, with the atoms at rest and no spin. η is that tensor's asymmetry, from 0 to 1, and near 1 the sign of C_Q means little. Q is 2.85783 for ²H, −25.58 for ¹⁷O, 772 for ¹¹⁵In, 107 for ⁷¹Ga and 122 for ⁶⁷Zn, in mb (Pyykkö, Mol. Phys. 116, 1328, 2018), the last good to 8%. The cores are frozen, so their polarisation is left out. The atoms described are any H, any hydroxyl's O, the nearest metal to any H on metal and, where electrons are trapped, the nearby metal or pair of metals whose spheres gain most s electrons in r²SCAN. Beside an H, those must also match the metals that hold the electrons in our DFT code. If that leaves no O or no metal, the most changed one is added, which is that within 4 Å whose 1s level the defect moves most, up or down. In, Ga and Zn count as bonded to O within 2.65, 2.35 and 2.5 Å, and to H within 2.45, 2.2 and 2.25, and H to O within 1.3.", "film's_making": "The film is modelled by 7 cubic, periodic and stoichiometric cells of 174 atoms, with no surface and no hydrogen of their own. A learned potential cooled each from a melt, at 30 K/ps from 1,900 to 700 K, at no pressure. Most compositions were cooled more slowly, but those like this one then tend to crystallise. 1 more of this film's cells was dropped for beginning to crystallise. r²SCAN relaxed the cells to zero pressure, though a cube keeps a shear stress of about 1 GPa, and aged them: it put a vacancy (neutral, and +2) or a proton at each O, or a hydride beside each metal atom, relaxed, undid that and relaxed again, and kept any form that was over 0.04 eV lower with no O–O or metal–metal bond. A wider search can still find lower ones. A sputtered or ALD film isn't made so, and its structure may differ.", "known_errors": "Against PySCF's r²SCAN with all electrons in 11 small molecules, the gradients at In, Ga and Zn were on average 10 to 12% too small with the usual potentials, and 2 to 4% with semicore ones, which free the next s and p shells. With either they were about 4% too small at O, and 3% too large at H. In four cells of amorphous InGaZnO₄, semicore potentials raised In's by 10%, Ga's by 9% and Zn's by 4%. No value here is corrected for that. In five defects' cells with the usual potentials, a cutoff of 600 eV or four k-points moved an element's in r²SCAN by under 1% on average. No larger cell was tried, and no second code has repeated a film.", "lab_check": "Against seven measured couplings of Zn, Ga and O in crystalline oxides and hydroxides, r²SCAN's median miss was 20%, which misses our bar of 15%, LAK's 20% and HSE06's 18%. r²SCAN's were 20 to 26% too small at three Ga, 43% at the one Zn, and up to 17% too large at three O. With semicore potentials, which we tried afterwards, its median miss was 18%. We found none at In or H, or in a film.", "series": "Quadrupole couplings: pairs of H in oxygen vacancies in amorphous In–Zn oxide (In:Zn = 5:1)", "cell": {"name": "cell 5, site 113", "atoms_with_no_defect": "In60 Zn12 O102", "side_Å": 13.24, "film's_density_g/cm³": 6.63}, "charge": "+2", "hydrogen_is": "one H on metal and a hydroxyl", "metals_about_the_vacant_site_in_the_perfect_film": "In3", "atoms_within_4_Å_of_the_defect_or_described_below,_by_their_numbers_in_this_cell,_xyz_in_Å": "the vacant site: -0.06 0.23 -0.32; H 173: 0.00 0.00 0.00; H 174: -1.79 -2.82 -0.20; O 76: -1.09 -2.35 0.30; In 50: -0.07 0.88 1.63; In 37: -0.17 -1.40 -1.47; O 88: -1.82 -4.98 -0.28; In 1: -2.04 1.28 -0.93; O 140: -3.64 -3.36 -1.53; Zn 68: -2.38 -1.39 1.59; Zn 69: -3.63 -4.21 0.27; O 116: -0.91 2.46 0.39; In 23: -0.29 -4.55 1.06; O 81: -3.68 -2.88 1.70; O 85: 0.00 2.11 -2.31; In 20: -1.91 -4.42 -2.41; O 156: -2.21 -0.65 -1.89; O 131: -0.33 -3.11 -2.67; O 168: 1.92 -1.82 -1.22; O 74: 0.14 -0.46 -3.40; O 109: -3.16 0.06 0.45; In 44: -4.35 -1.19 -1.31; O 99: 1.69 1.83 2.18; O 130: 0.54 -0.39 3.30; Zn 65: 2.14 -2.69 0.55; O 145: -1.86 1.12 2.77; O 120: 2.89 -1.12 1.69; O 80: 1.27 -4.61 -0.46; In 31: 0.40 3.69 -1.05; In 13: 1.41 1.15 -3.47; O 96: -1.62 -4.82 2.85; O 148: 1.11 -3.38 2.06; O 102: -1.76 -1.81 3.42; Zn 70: 1.55 -3.66 -2.16", "about_this_form": ["The perfect film here is a lower form of the cell, to which the search for this defect led."], "nuclei": [{"nucleus": "²H of atom 173", "is": "an H on metal", "neighbours_(and_how_many_O_each_metal_has)": "In at 1.86 Å (4 O), In at 2.04 Å (5 O); nearest O at 2.61 and 2.65 Å", "C_Q_MHz": {"r²SCAN": 0.061, "LAK": 0.064, "HSE06": 0.063}, "η": {"r²SCAN": 0.11, "LAK": 0.11, "HSE06": 0.11}}, {"nucleus": "²H of atom 174", "is": "a hydroxyl's H", "neighbours_(and_how_many_O_each_metal_has)": "nearest O at 0.972 and 2.17 Å; its O has Zn at 2.06 Å (4 O), In at 2.21 Å (5 O), In at 2.46 Å (6 O)", "C_Q_MHz": {"r²SCAN": 0.281, "LAK": 0.281, "HSE06": 0.283}, "η": {"r²SCAN": 0.06, "LAK": 0.06, "HSE06": 0.06}}, {"nucleus": "¹⁷O of atom 76", "is": "a hydroxyl's O", "neighbours_(and_how_many_O_each_metal_has)": "Zn at 2.06 Å (4 O), In at 2.21 Å (5 O), In at 2.46 Å (6 O); H at 0.972 Å", "from_the_defect_Å": 0.97, "in_the_perfect_film": "Zn at 1.91 Å (4 O), In at 2.10 Å (6 O), In at 2.16 Å (6 O)", "moved_from_there_Å": 0.29, "in_the_perfect_film_in_r²SCAN": {"C_Q_MHz": 4.3, "η": 0.26}, "C_Q_MHz": {"r²SCAN": -5.77, "LAK": -6.19, "HSE06": -5.73}, "η": {"r²SCAN": 0.54, "LAK": 0.48, "HSE06": 0.56}}, {"nucleus": "¹¹⁵In of atom 50", "is": "the nearest metal to an H on metal", "neighbours": "O at 2.07, 2.13, 2.18 and 2.19 Å; H at 1.86 Å; nearest metal In at 3.18 Å", "from_the_defect_Å": 1.86, "in_the_perfect_film": "O at 2.04, 2.08, 2.15, 2.20 and 2.22 Å; nearest metal In at 3.10 Å", "moved_from_there_Å": 0.06, "in_the_perfect_film_in_r²SCAN": {"C_Q_MHz": -174, "η": 0.9}, "C_Q_MHz": {"r²SCAN": 131, "LAK": 129, "HSE06": 140}, "η": {"r²SCAN": 0.5, "LAK": 0.5, "HSE06": 0.49}}], "other_atoms_within_4_Å": {"columns": "the atom (and its neighbours), its distance from the defect in Å, C_Q in MHz in the perfect film in r²SCAN, the same here in r²SCAN, LAK and HSE06, and η here in r²SCAN", "rows": ["In 37 (5 O and 1 H, was 6 O) 2.00 -214 69 69 74 0.51", "O 88 (In3Zn) 2.17 1.93 2.09 1.94 2.21 0.68", "In 1 (5 O) 2.32 -238 386 381 406 0.54", "O 140 (In3Zn) 2.34 1.21 -1.06 -0.98 1.18 0.94", "Zn 68 (4 O) 2.36 14.5 -15.8 -16.1 -16.4 0.56", "Zn 69 (4 O) 2.36 -15.0 17.1 17.5 17.5 0.65", "O 116 (In3Zn) 2.49 1.84 -2.76 -2.63 -2.86 0.17", "In 23 (6 O) 2.62 -174 -255 -255 -267 0.87", "O 81 (In2Zn2) 2.68 -1.06 1.02 1.04 0.98 0.91", "O 85 (In4, was In3) 2.73 3.76 -2.32 -2.14 -2.47 0.99", "In 20 (5 O) 2.74 164 -133 -131 -141 0.65", "O 156 (In4) 2.78 -2.58 -2.57 -2.54 -2.64 0.39", "O 131 (In3Zn) 2.89 -2.05 -2.14 -1.98 -2.30 0.87", "O 168 (In2Zn2) 2.91 -2.63 2.74 2.51 2.86 0.80", "O 74 (In4) 3.17 -2.16 1.72 1.61 1.79 0.83", "O 109 (In3Zn) 3.19 -3.06 -3.19 -3.14 -3.22 0.53", "In 44 (6 O) 3.23 -184 103 103 110 0.61", "O 99 (In4) 3.31 2.89 3.00 2.89 3.06 0.67", "O 130 (In3Zn) 3.37 1.99 2.04 1.92 2.21 0.50", "Zn 65 (5 O) 3.48 -23.0 -17.7 -18.1 -18.4 0.47", "O 145 (In3) 3.52 3.69 3.68 3.41 3.96 0.61", "O 120 (In2Zn2) 3.53 2.15 2.13 1.99 2.17 0.86", "O 80 (In2Zn2) 3.55 2.42 2.89 2.66 3.10 0.38", "In 31 (6 O) 3.56 -298 -283 -280 -296 0.86", "In 13 (4 O) 3.60 262 249 244 263 0.68", "O 96 (In3) 3.66 4.60 4.78 4.42 5.11 0.56", "O 148 (In2Zn2) 3.72 -1.97 -1.60 -1.53 -1.59 0.33", "O 102 (In2Zn2) 3.76 -1.21 1.33 1.26 1.43 0.84", "Zn 70 (5 O) 3.96 -16.5 20.1 20.4 20.1 0.96"]}, "run_times": ["r²SCAN ground state, with core levels and field gradients, in VASP, 2 runs (174 to 175 atoms): 475 to 782 s each on 16 vCPUs (AMD EPYC).", "LAK ground state, with core levels and field gradients, in VASP (175 atoms): 793 s on 16 vCPUs (AMD EPYC).", "HSE06 ground state, with core levels and field gradients, in VASP (175 atoms): 2,936 s on 16 vCPUs (AMD EPYC)."]}